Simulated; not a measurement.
{"what": "The passage of one Cr atom through monolayer 1H-MoS₂ with Nb in place of one Mo.", "series": ["Metals through monolayer 1H-MoS₂ with Nb in place of one Mo (the metal changes)", "Cr through openings in monolayer 1H-MoS₂ (the opening changes)"], "method": "Plane-wave PAW DFT in our DFT code, with a smooth cutoff about 480 eV, Gaussian smearing of 0.01 eV, a dipole correction and a search for lower electronic states at each minimum and top. Structures, and every value that names no other method, are from r²SCAN+rVV10 on Γ alone, at its own lattice constant. The values of HSE06+rVV10, rev-vdW-DF2, RPBE are single points at those structures, and not their own minima or saddles. HSE06's rVV10 has our DFT code's own fitted damping. RPBE has no dispersion. VASP 6.6.1 repeated r²SCAN+rVV10's single points with its own PAW datasets, at 600 eV. Each value under energies includes the change that r²SCAN+rVV10 gave on a Γ-centred 3×3 k-mesh. The periodic cell is neutral, with one guest, and the sheet free-standing, with no substrate, metal film or field. Energies are static, with no zero-point or thermal terms, and with collinear spin and no spin–orbit coupling.", "search": "The learned potential PET-MAD-S 1.6 proposed the structures: it dropped the atom on up to ten spots of each face (or of one, where they're alike) and put it at 16 random places in the sheet, all within 2.4 Å of the defect's middle, and relaxed 12 ways through, of which 3 had their minima relaxed in DFT. The minima and tops given here were then relaxed in r²SCAN+rVV10, with every atom free and the cell fixed, the tops by a climbing elastic band. The atom was also dropped into the widest channel in r²SCAN+rVV10 itself. The path is the lowest over all those hops, which may be joined through copies by symmetry. Hops that looked far lower than the highest weren't climbed. No path was tried on which the atom stays behind in place of one of the sheet's, so a lower route may exist. The landings and the path were chosen on the coarser k-mesh. In choosing the deepest minimum, one more within 0.15 eV of the lowest was also compared on the finer one.", "lab_check": "The barriers are unchecked, as we found no measured one for a metal's passage through a known opening. Against related measurements, mostly on supported sheets or bulk crystals, r²SCAN+rVV10 missed two of our marks. Taking a top under the free atom's energy plus 0.3 eV as passable, it gave 4 of 5 reported outcomes (3 of them inferred with DFT's help), but not the only one that was blocked, Au at bilayer silica. For K on graphene it gave a binding 46% (0.46 eV) stronger, and a height just over 7% lower, than those on graphite, against marks of 25% and 7%. It met our marks on 6 bond lengths in graphene's holes (1.2% off on average; 4 are EXAFS fits of N-doped carbon powders) and on adatoms' sites and magnetism (5 of 6 right, but not Co's site).", "known_errors": "The search can miss a lower path or minimum. A second one, with other random starts and twice the effort, moved 5 of 58 random cases' barriers by over 0.1 eV: one down by 0.4 eV (53%), and four up by 8 to 14%. Another learned potential led DFT to a barrier over 0.1 eV lower in 2 of 27 (by 4 to 5%), and to such a deeper minimum in 1 of 28 (by 7% of its binding). Cells about twice as large moved 10 barriers by 0.05 eV on average (1.5% of their mean, but 45% of the smallest), and their binding energies by up to 7%, though the cases that depend most on the k-mesh weren't among them. In 4 cases VASP, on the same structures, differed by up to 0.02 eV in the barrier (at most 8%) and up to 0.13 eV in the binding energy (29% of that one).", "definitions": "A minimum counts if the guest has pulled none of the sheet's atoms from its place and lies within 3.2 Å of the defect's axis, or else only where no other was found. A landing is the lowest such one that an atom dropped from that side relaxed into, which can lie within the sheet, or at which the proposed paths stopped at over 2.1 Å from the middle on that side, if the way from there has the same top. A barrier is the path's top over that landing, so it leaves out the energy to get away again afterwards. The binding energy is the free atom's and the empty sheet's, less that of the deepest minimum that counts, which needn't lie on the path. A height is over the sheet's middle plane, as that lies about the atom. The solid metal is antiferromagnetic bcc Cr.", "empty_sheet": {"cell": "Mo26S54Nb1", "unstrained_lattice_constant_A": 3.172, "faces_are_alike": true, "widest_straight_channel_radius_to_the_nuclei_A": 1.82, "cell_moment_muB": {"r²SCAN+rVV10": 1.0, "HSE06+rVV10": 1.0, "rev-vdW-DF2": 1.0, "RPBE": 1.0, "r²SCAN+rVV10 in VASP": 1.0}, "highest_filled_and_lowest_empty_level_from_the_upper_vacuum_eV": {"r²SCAN+rVV10": [-6.12, -5.98], "HSE06+rVV10": [-6.37, -6.03]}, "about": "This is the lowest form that was found from starts near the plain cut. One whose atoms have hopped to other sites could be lower.", "largest_move_as_the_opening_relaxed_A": 0.05}, "free_atom_moment_muB": {"r²SCAN+rVV10": 6.0, "HSE06+rVV10": 6.0, "rev-vdW-DF2": 6.0, "RPBE": 6.0, "r²SCAN+rVV10 in VASP": 6.0}, "outcome": "In r²SCAN+rVV10 the cell's moment is 5 μB at the upper landing and 1 at the top, so the barrier assumes that the spin changes freely on the way.", "energies": {"barrier_from_above_eV": {"r²SCAN+rVV10": 4.22, "HSE06+rVV10": 4.83, "rev-vdW-DF2": 3.39, "RPBE": 3.82, "r²SCAN+rVV10 in VASP": 4.25}, "binding_energy_eV": {"r²SCAN+rVV10": 3.04, "HSE06+rVV10": 3.12, "rev-vdW-DF2": 3.02, "RPBE": 2.47, "r²SCAN+rVV10 in VASP": 3.03}, "top_over_the_free_atom_eV": {"r²SCAN+rVV10": 1.18, "HSE06+rVV10": 1.71, "rev-vdW-DF2": 0.37, "RPBE": 1.35, "r²SCAN+rVV10 in VASP": 1.22}, "deepest_minimum_over_the_solid_metal_eV": {"r²SCAN+rVV10": 0.71}, "top_over_the_solid_metal_eV": {"r²SCAN+rVV10": 4.93}, "deepest_minimum_over_an_adatom_on_the_perfect_sheet_eV": {"r²SCAN+rVV10": -1.67, "HSE06+rVV10": -1.9, "rev-vdW-DF2": -1.63, "RPBE": -1.63}, "top_over_an_adatom_on_the_perfect_sheet_eV": {"r²SCAN+rVV10": 2.55, "HSE06+rVV10": 2.92, "rev-vdW-DF2": 1.75, "RPBE": 2.19}}, "agreement": {"barrier_from_above": "The 4 functionals span 1.44 eV (34% of r²SCAN+rVV10's value), and agree on the sign.", "binding_energy": "The 4 functionals span 0.65 eV (21% of r²SCAN+rVV10's value), and agree on the sign.", "top_over_the_free_atom": "The 4 functionals span 1.34 eV (114% of r²SCAN+rVV10's value), and agree on the sign."}, "rates": {"about": "log₁₀ of the passages a second of an atom at the upper landing, by Arrhenius's law with an assumed, and not calculated, attempt frequency of 10¹³ per second. It leaves out getting away on the far side, and the atom's leaving by easier ways.", "at_100_C": {"r²SCAN+rVV10": -44.0, "HSE06+rVV10": -52.2, "rev-vdW-DF2": -32.8, "RPBE": -38.6, "spread_in_decades": 19.4}, "at_400_C": {"r²SCAN+rVV10": -18.6, "HSE06+rVV10": -23.2, "rev-vdW-DF2": -12.4, "RPBE": -15.6, "spread_in_decades": 10.8}}, "landing_from_above": {"height_A": 2.98, "nearest_neighbours_A": {"S": [2.38, 2.38, 2.38], "Nb": [2.99]}, "guest_hirshfeld_moment_muB": 4.3, "guest_bader_charge_e": 0.94, "largest_move_of_a_sheet_atom_A": 0.07, "cell_moment_muB": {"r²SCAN+rVV10": 5.0, "HSE06+rVV10": 5.0, "rev-vdW-DF2": 5.0, "RPBE": 5.0, "r²SCAN+rVV10 in VASP": 5.0}, "highest_filled_and_lowest_empty_level_from_the_upper_vacuum_eV": {"r²SCAN+rVV10": [-5.23, -3.96], "HSE06+rVV10": [-5.73, -3.83]}}, "top_of_the_path": {"height_A": 0.44, "nearest_neighbours_A": {"S": [2.23, 2.3, 2.32, 2.36, 2.51], "Mo": [2.24, 2.28], "Nb": [2.42]}, "guest_hirshfeld_moment_muB": 1.15, "guest_bader_charge_e": 0.88, "sheet_bonds_opened": ["Mo–S from 2.41 to 3.28 Å", "Mo–Nb from 3.20 to 4.00 Å"], "largest_move_of_a_sheet_atom_A": 0.59, "cell_moment_muB": {"r²SCAN+rVV10": 1.0, "HSE06+rVV10": 1.0, "rev-vdW-DF2": 1.0, "RPBE": 1.0, "r²SCAN+rVV10 in VASP": 1.0}, "highest_filled_and_lowest_empty_level_from_the_upper_vacuum_eV": {"r²SCAN+rVV10": [-5.93, -5.21], "HSE06+rVV10": [-6.21, -5.04]}, "energy_of_bending_the_sheet_alone_eV": 4.51}, "path": {"about": "From above to below, in r²SCAN+rVV10, without the finer mesh. Energies count from the landing from above, and the images' include the smearing's entropy.", "steps": [{"minimum_eV": 0.0, "height_A": 2.98, "nearest_neighbours_A": {"S": [2.38, 2.38, 2.38], "Nb": [2.99]}}, {"hop": "climbed", "top_eV": 0.37, "images_height_A": [2.98, 3.11, 3.17, 3.08, 2.98], "images_eV": [0.0, 0.21, 0.37, 0.32, 0.26], "images_cell_moment_muB": [5.0, 5.0, 5.0, 5.0, 5.0]}, {"minimum_eV": 0.26, "height_A": 2.98, "nearest_neighbours_A": {"S": [2.36, 2.36, 2.38]}}, {"hop": "climbed", "top_eV": 2.29, "images_height_A": [2.98, 2.58, 2.27, 1.89, 1.62, 1.82], "images_eV": [0.26, 0.67, 1.95, 2.29, 1.97, 1.94], "images_cell_moment_muB": [5.0, 5.0, 3.0, 3.0, 1.0, 1.0]}, {"minimum_eV": 1.94, "height_A": 1.82, "nearest_neighbours_A": {"S": [2.0, 2.34, 2.34], "Mo": [2.52, 2.52], "Nb": [3.22]}}, {"hop": "climbed", "top_eV": 4.18, "images_height_A": [1.82, 2.42, 2.21, 1.52, 0.44, 0.0], "images_eV": [1.94, 1.29, 2.0, 2.61, 4.18, 3.34], "images_cell_moment_muB": [1.0, 5.0, 3.0, 1.0, 1.0, 1.0], "its_dips_relaxed": [{"minimum_eV": 0.26, "height_A": 2.98, "nearest_neighbours_A": {"S": [2.36, 2.36, 2.38]}}]}, {"minimum_eV": 3.34, "height_A": 0.0, "nearest_neighbours_A": {"Mo": [2.27, 2.27], "Nb": [2.31], "S": [2.32, 2.32, 2.36, 2.36, 2.36, 2.36]}}, {"hop": "a copy of another by symmetry", "top_eV": 4.18, "images_height_A": [-0.0, -0.44, -1.52, -2.21, -2.42, -1.82], "images_eV": [3.34, 4.18, 2.61, 2.0, 1.29, 1.94], "images_cell_moment_muB": [1.0, 1.0, 1.0, 3.0, 5.0, 1.0], "its_dips_relaxed": [{"minimum_eV": 0.26, "height_A": -2.98, "nearest_neighbours_A": {"S": [2.36, 2.36, 2.38]}}]}, {"minimum_eV": 1.94, "height_A": -1.83, "nearest_neighbours_A": {"S": [2.0, 2.34, 2.34], "Mo": [2.53, 2.53], "Nb": [3.22]}}, {"hop": "climbed", "top_eV": 2.29, "images_height_A": [-1.83, -1.64, -1.89, -2.16, -2.29, -2.43, -2.59, -2.82, -2.98], "images_eV": [1.94, 1.97, 2.29, 2.05, 1.91, 1.18, 0.6, 0.31, 0.26], "images_cell_moment_muB": [1.0, 1.0, 1.0, 3.0, 5.0, 5.0, 5.0, 5.0, 5.0]}, {"minimum_eV": 0.26, "height_A": -2.98, "nearest_neighbours_A": {"S": [2.36, 2.36, 2.38]}}, {"hop": "a copy of another by symmetry", "top_eV": 0.37, "images_height_A": [-2.98, -3.08, -3.17, -3.11, -2.98], "images_eV": [0.26, 0.32, 0.37, 0.21, 0.0], "images_cell_moment_muB": [5.0, 5.0, 5.0, 5.0, 5.0]}, {"minimum_eV": 0.0, "height_A": -2.98, "nearest_neighbours_A": {"S": [2.38, 2.38, 2.38], "Nb": [2.99]}}], "crosses_this_far_from_the_axis_A": 1.9, "higher_paths_tops_eV": [4.56, 4.56]}, "structures": {"about": "Cartesian positions in Å, from r²SCAN+rVV10, of the guest and of 24 of the sheet's atoms about its way.", "cell": [[14.276, 8.242, 0.0], [-14.276, 8.242, 0.0], [0.0, 0.0, 17.0]], "empty": ["Mo 3.20 -0.01 0.00", "Mo -4.76 2.75 0.00", "S -3.17 1.83 1.55", "S -3.17 1.83 -1.55", "Nb 0.00 0.00 0.00", "S 1.63 -0.94 1.56", "S 1.63 -0.94 -1.56", "Mo -1.59 2.78 0.00", "S 0.00 1.88 1.56", "S 0.00 1.88 -1.56", "S -1.59 4.60 1.55", "S -1.59 4.60 -1.55", "Mo 1.59 2.78 0.00", "S 3.17 1.83 1.55", "S 3.17 1.83 -1.55", "Mo -1.61 -2.77 0.00", "S 0.00 -3.66 1.55", "S 0.00 -3.66 -1.55", "Mo 1.61 -2.77 0.00", "S -4.78 -0.92 1.55", "S -4.78 -0.92 -1.55", "Mo -3.20 -0.01 0.00", "S -1.63 -0.94 1.56", "S -1.63 -0.94 -1.56"], "landing_from_above": ["Cr 0.00 0.00 3.00", "Mo 3.20 0.01 0.01", "Mo -4.76 2.75 0.00", "S -3.19 1.84 1.56", "S -3.17 1.83 -1.55", "Nb 0.00 0.00 0.02", "S 1.67 -0.96 1.61", "S 1.62 -0.93 -1.54", "Mo -1.61 2.77 0.01", "S 0.00 1.93 1.61", "S 0.00 1.87 -1.55", "S -1.60 4.61 1.56", "S -1.59 4.59 -1.56", "Mo 1.61 2.77 0.01", "S 3.19 1.84 1.56", "S 3.17 1.83 -1.55", "Mo -1.60 -2.78 0.01", "S 0.00 -3.68 1.56", "S 0.00 -3.67 -1.55", "Mo 1.60 -2.78 0.01", "S -4.79 -0.92 1.56", "S -4.77 -0.91 -1.56", "Mo -3.20 0.01 0.01", "S -1.67 -0.96 1.61", "S -1.62 -0.93 -1.55"], "top_of_the_path": ["Cr -1.74 1.07 0.56", "Mo 3.19 -0.03 -0.01", "Mo -4.77 2.81 0.15", "S -3.16 2.19 1.87", "S -3.08 1.81 -1.23", "Nb 0.17 -0.28 -0.04", "S 1.70 -1.06 1.60", "S 1.72 -1.02 -1.68", "Mo -1.60 3.30 0.29", "S 0.01 1.95 1.77", "S -0.18 1.84 -1.25", "S -1.56 5.01 1.80", "S -1.59 4.79 -1.50", "Mo 1.58 2.77 0.11", "S 3.19 1.80 1.57", "S 3.08 1.83 -1.53", "Mo -1.59 -2.85 -0.09", "S 0.01 -3.70 1.49", "S 0.04 -3.73 -1.63", "Mo 1.66 -2.84 -0.06", "S -4.83 -1.07 1.50", "S -4.92 -1.04 -1.77", "Mo -3.35 -0.38 -0.16", "S -1.66 -1.02 1.56", "S -1.57 -1.09 -1.67"]}, "run_times": ["relaxation with r²SCAN+rVV10 in our DFT code (3 atoms): 6 s on 8 vCPUs (AMD EPYC).", "starting structures, relaxed by the learned potential PET-MAD-S 1.6 (81 atoms): 45 s on 4 vCPUs (AMD EPYC).", "r²SCAN+rVV10 relaxations in our DFT code, with searches for lower electronic states, 20 runs (81 to 82 atoms): 124 to 1,927 s each on 16 vCPUs (AMD EPYC, Intel Xeon).", "a search for resting places and paths, by the learned potential PET-MAD-S 1.6 (82 atoms): 1,332 s on 8 vCPUs (Intel Xeon).", "r²SCAN+rVV10 climbing elastic band in our DFT code, with a search for lower electronic states at its top, 10 runs (82 atoms): 619 to 2,583 s each on 16 vCPUs (AMD EPYC, Intel Xeon).", "single points in our DFT code, with searches for lower electronic states, by r²SCAN+rVV10, rev-vdW-DF2, RPBE, 5 runs (1 to 82 atoms): 35 to 1,363 s each on 16 vCPUs (AMD EPYC, AMD EPYC 9755, Intel Xeon, Intel Xeon 6975P-C).", "HSE06+rVV10 single point in our DFT code, started from r²SCAN+rVV10's, with searches for lower electronic states, 2 runs (82 atoms): 690 to 1,264 s each on 16 vCPUs (AMD EPYC, Intel Xeon).", "single points in our DFT code, with searches for lower electronic states, by r²SCAN+rVV10 (81 atoms): 297 s on 16 vCPUs (Intel Xeon).", "HSE06+rVV10 single point in our DFT code, started from r²SCAN+rVV10's, with searches for lower electronic states, 2 runs (1 to 81 atoms): 17 to 74 s each on one H200.", "r²SCAN+rVV10 relaxation of the solid metal in our DFT code (2 atoms): 10 s on 8 vCPUs (AMD EPYC)."]}